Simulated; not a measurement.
{"formula": "C13H17FO3S", "space_group": "P2_1", "property": "relaxed structure and formation energy", "method": {"name": "r²SCAN+rVV10", "program": "dft", "known_error": "On molecular and organic crystals with hydrogen in our tests, none with a Hubbard U, it put 14 formation energies 0.1 eV per atom below their measured enthalpies, and made volumes 5% too small, on average. Its competing phases and elements may have used any of our builds. Put on one zero, their energies agreed within 0.13 meV per atom in nine of ten, but about one magnetic run in fifty ended in another state."}, "notes": ["The hull is built from a list of measured and predicted phases of these elements, in the same method. Most of those were relaxed by a learned potential and then loosely by DFT, which in a few left the potential's cell as it was.", "The formation energy leaves out zero-point energy, which matters with so much hydrogen.", "The cohesive energy is relative to free atoms, and not to free molecules.", "An organic compound can lie far above the hull and still keep, since its bonds change only over high barriers.", "The groups are judged by their atoms' distances, and leave out bonds to metals.", "A label such as C1 counts that element's sites, in the structure's order.", "The formation energy is relative to graphite, H₂ molecules, O₂ molecules, orthorhombic S₈ and F₂ molecules.", "Our list of phases has no other structure of this formula, so none was compared.", "In a crystal of molecules, the gap in r²SCAN+rVV10 was typically 35 to 45% narrower than by G₀W₀ in our tests."], "caution": "Some of these results are doubtful; see the notes after them.", "structure": {"cell": {"a": 7.265, "b": 5.579, "c": 15.814, "beta": 102.31}, "sites": [["C", "2a", 0.0917, -0.026, 0.0935], ["C", "2a", 0.1594, 0.0118, 0.1907], ["C", "2a", 0.1716, 0.7083, 0.5574], ["C", "2a", 0.2047, 0.7937, 0.4057], ["C", "2a", 0.1893, 0.7706, 0.6436], ["C", "2a", 0.2521, 0.2545, 0.2088], ["C", "2a", 0.2344, 0.8603, 0.4993], ["C", "2a", 0.255, 0, 0.0474], ["C", "2a", 0.2724, 0.9889, 0.6721], ["C", "2a", 0.3186, 0.0778, 0.5299], ["C", "2a", 0.3384, 0.1428, 0.6161], ["C", "2a", 0.3513, 0.2434, 0.0669], ["C", "2a", 0.4141, 0.2812, 0.1638], ["H", "2a", 0.0187, 0.6054, 0.9316], ["H", "2a", 0.0268, 0.7967, 0.0819], ["H", "2a", 0.0418, 0.9996, 0.2233], ["H", "2a", 0.0541, 0.7939, 0.3759], ["H", "2a", 0.1065, 0.5394, 0.534], ["H", "2a", 0.1501, 0.3993, 0.1898], ["H", "2a", 0.1408, 0.6524, 0.6886], ["H", "2a", 0.2625, 0.8732, 0.2173], ["H", "2a", 0.2074, -0.0211, 0.9775], ["H", "2a", 0.2557, 0.6131, 0.397], ["H", "2a", 0.2737, 0.9202, 0.3703], ["H", "2a", 0.2536, 0.3877, 0.0403], ["H", "2a", 0.3678, 0.1978, 0.4853], ["H", "2a", 0.3578, 0.8579, 0.0697], ["H", "2a", 0.403, 0.3119, 0.6396], ["H", "2a", 0.4741, 0.2587, 0.0376], ["H", "2a", 0.5272, 0.1569, 0.1916], ["O", "2a", 0.1885, 0.9109, 0.8216], ["O", "2a", 0.2773, 0.3247, 0.7875], ["O", "2a", 0.4842, 0.5284, 0.1787], ["S", "2a", 0.2992, 0.0701, 0.7812], ["F", "2a", 0.322, 0.28, 0.2989]], "relaxed_in": "r²SCAN+rVV10", "before_relaxation": {"source": "a measured one from the Crystallography Open Database", "space_group": "P2_1", "cell": {"a": 7.346, "b": 5.87, "c": 15.959, "beta": 99.64}, "sites": [["C", "2a", 0.0908, 0, 0.0942], ["C", "2a", 0.1418, 0.0202, 0.1899], ["C", "2a", 0.1805, 0.6995, 0.566], ["C", "2a", 0.1852, 0.7515, 0.4112], ["C", "2a", 0.213, 0.7697, 0.6493], ["C", "2a", 0.2272, 0.2511, 0.214], ["C", "2a", 0.2272, 0.8322, 0.5013], ["C", "2a", 0.2575, 0.0375, 0.0529], ["C", "2a", 0.2936, 0.9793, 0.6693], ["C", "2a", 0.3095, 0.0396, 0.5232], ["C", "2a", 0.3432, 0.1152, 0.6057], ["C", "2a", 0.3446, 0.2689, 0.077], ["C", "2a", 0.3927, 0.2916, 0.1728], ["H", "2a", 0.007, 0.6182, 0.927], ["H", "2a", 0.028, 0.8612, 0.079], ["H", "2a", 0.041, 0.9972, 0.219], ["H", "2a", 0.074, 0.7002, 0.393], ["H", "2a", 0.125, 0.5742, 0.55], ["H", "2a", 0.136, 0.3732, 0.198], ["H", "2a", 0.181, 0.6802, 0.692], ["H", "2a", 0.226, 0.9182, 0.211], ["H", "2a", 0.23, 0.0352, 0.995], ["H", "2a", 0.243, 0.6272, 0.395], ["H", "2a", 0.257, 0.8302, 0.387], ["H", "2a", 0.266, 0.3872, 0.063], ["H", "2a", 0.341, 0.1292, 0.483], ["H", "2a", 0.355, 0.9272, 0.071], ["H", "2a", 0.398, 0.2482, 0.621], ["H", "2a", 0.45, 0.3052, 0.05], ["H", "2a", 0.489, 0.1762, 0.198], ["O", "2a", 0.2276, 0.9399, 0.8231], ["O", "2a", 0.3219, 0.3154, 0.7762], ["O", "2a", 0.4544, 0.5255, 0.194], ["S", "2a", 0.3348, 0.0732, 0.7748], ["F", "2a", 0.2837, 0.2555, 0.3025]]}}, "values": {"formation_energy_eV_per_atom": -0.304, "energy_above_hull_meV_per_atom": 165, "cohesive_energy_eV_per_atom": 4.66, "band_gap_eV": 4.28, "gap_is_direct": false, "least_direct_gap_eV": 4.39, "density_g_per_cm3": 1.44, "volume_Å3_per_atom": 8.95, "magnetic_order": "none", "covalent_groups_of_non_metals_per_formula_unit": {"C13H17FO3S": 1}, "dimensions_of_bonding": 0, "is_polar": true, "nearest_neighbours_Å": {"C–H": 1.08, "C–C": 1.39, "C–F": 1.41, "O–S": 1.44, "C–O": 1.47}, "neighbours": {"C1, C2, C8 and C12": "2 H at 1.09 to 1.10 Å (107 to 108° apart) and 2 C at 1.51 to 1.53 Å (C–C–C 110 to 111°)", "C3, C5, C10 and C11": "1 H at 1.08 to 1.09 Å and 2 C at 1.39 to 1.40 Å (C–C–C 119 to 121°)", "C4": "3 H (2 at 1.09 and 1 at 1.10 Å) and 1 C at 1.50 Å", "C6": "1 H at 1.09 Å, 1 F at 1.41 Å and 2 C at 1.51 Å", "C7": "3 C (2 at 1.40 and 1 at 1.50 Å)", "C9": "2 C at 1.39 Å (121° apart) and 1 S at 1.75 Å", "C13": "1 H at 1.09 Å, 1 O at 1.47 Å and 2 C at 1.51 and 1.52 Å", "H1, H2, H3, H4, H5, H6, H7, H8, H9, H10, H11, H12, H13, H14, H15, H16 and H17": "1 C at 1.08 to 1.10 Å", "O1 and O2": "1 S at 1.44 Å", "O3": "1 C at 1.47 Å and 1 S at 1.58 Å (C–O–S 119°)", "S": "3 O (2 at 1.44 and 1 at 1.58 Å) and 1 C at 1.75 Å", "F": "1 C at 1.41 Å"}, "lowest_mixture_of_other_formulas": [{"formula": "CH4", "space_group": "I-43m", "share_of_atoms": 0.357, "formation_energy_eV_per_atom": -0.258, "structure_is_from": "the Materials Project"}, {"formula": "C", "share_of_atoms": 0.3}, {"formula": "H2O", "space_group": "R-3", "share_of_atoms": 0.171, "formation_energy_eV_per_atom": -1.067, "structure_is_from": "the Materials Project"}, {"formula": "(H3O)F", "space_group": "Pnma", "share_of_atoms": 0.143, "formation_energy_eV_per_atom": -1.363, "structure_is_from": "the Materials Project"}, {"formula": "S", "share_of_atoms": 0.029}], "energy_above_that_mixture_meV_per_atom": 165}, "measured": ["The calculation began from the structure of COD 2004193 (Yakoubi et al., Acta Crystallographica C, 1995, doi:10.1107/S0108270195008080)."], "notes_on_the_results": {"notes": ["DFT reaches this structure both by itself and after a learned potential has taken the relaxation's first steps. No distortion of lower symmetry was looked for, except any that an order of spins or orbitals brings, so the crystal may be unstable against one.", "The crystal's relaxation moved far from the starting structure.", "Its volume ends 8% smaller than in the measured structure from which it began. The calculation leaves out thermal and zero-point expansion.", "The strongest bonds, judged by their lengths, form separate C₁₃H₁₇O₃SF groups, and the shortest contact between those is H–H at 2.28 Å. Between atoms other than H it is C–O at 3.25 Å.", "No moments survive from a start with parallel spins.", "The band gap is indirect, from Γ to a point near k = (0.43, 0.43, −0.42). The least direct gap lies at a point near k = (0.33, 0.4, −0.5). Here k is in the reciprocal axes of the conventional cell."]}, "run_times": {"relaxation_and_ground_state": ["The learned potential PET-MAD, first guess at the structure, which DFT may not use (70 atoms): 52 s on 4 vCPUs (Intel Xeon).", "r²SCAN+rVV10 single point, 2 runs (70 atoms, 12 k-points, spin-polarised): 17 to 20 s each on 16 vCPUs (AMD EPYC).", "r²SCAN+rVV10 relaxation, 3 runs (70 atoms): from 25 s (72 k-points, 2 steps) to 50 s (12 k-points, 15 steps) on 16 vCPUs (AMD EPYC), summing to 1.9 min.", "r²SCAN+rVV10 single point with band energies, 2 runs (70 atoms, 18 k-points): 20 s (bands at 21 k-points) and 31 s (bands at 58 k-points) on 16 vCPUs (AMD EPYC).", "Together these used 57 vCPU-minutes."]}}